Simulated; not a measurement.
{"material": "amorphous SiO₂/largely crystalline HfO₂ with an oxide layer of 50% Ce and 50% Sc", "family": "dipole layers between amorphous silica and largely crystalline hafnia", "design": {"dopant": "Sc", "codopant": "Ce", "share": 50}, "added_cations_1e14_per_cm2": {"Ce": 3.63, "Sc": 3.63}, "method": "Learned potentials made this structure. NEP89 quenched the two films, and PET-MAD relaxed them, and then, with every mass set to 25 u, melted the middle of the stack at 5000 K, held it at 3200 K for 4.5 ps, cooled it to 1400 K in 9 ps and then to 100 K, and relaxed it. r²SCAN at 500 eV (PAW, Γ point, dipole correction) then relaxed it for up to 12 steps, towards 0.12 eV/Å. Atoms tagged 0 stayed where the potentials put them, and those tagged 2 moved as one body. The undoped stacks' and crystalline oxides' values were calculated beforehand in the DFT code, with the same PAW files. A threshold shift is the vacuum step of a blank, which is the same stack with a layer of HfO₂, less this stack's.", "check_against_measurements": "This method missed its check: for six elements, differences between mean shifts were 0.32 V off, where 0.25 was allowed and predicting no change gives 0.44. That supports a large change's direction, and not its size. The other quantities are unchecked. No measured shift was compared for Ce. Measured with Sc alone, in other stacks: −0.05 V for a whole film of its oxide, with fixed charge taken out (Adachi et al., ECS Transactions 11(4), 157, 2007).", "limits": "There is no silicon channel, gate metal or fixed charge, and the layer was put at the interface by hand. The potentials have no explicit long-range electrostatics. PET-MAD's energies favour large dipoles more than r²SCAN's do, so it probably exaggerates differences between layers. The slab's free faces can set its gap. The melt's height is fixed by an assumed volume for each oxide, which the added thickness mostly repeats.", "note": "This is one small glass. Its step scatters from glass to glass by 0.6 to 1.2 V, depending on the layer, so only the mean of many is a prediction. A state's shares are as the DFT code divides it among the atoms, and another division would give other shares.", "zero_of_the_shifts": "The blank only adds HfO₂ to HfO₂, which should shift nothing, yet its vacuum step lies 0.26 ± 0.05 V from that of the stack with no layer, for an unknown cause. So the zero of these shifts is unsure by about that much, and those from the blank were mostly more negative than the measured ones.", "threshold_shift_of_all_cells_V": {"mean": -0.417, "standard_error": 0.062, "cells": 126, "mean_from_the_stack_with_no_layer": -0.152}, "r2SCAN": {"vacuum_step_hafnia_less_silica_eV": -0.411, "slab_gap_eV": 0.618, "highest_filled_state_shares": {"O": 0.95, "Si": 0.0, "Hf": 0.05, "Sc": 0.0, "Ce": 0.0}, "lowest_empty_state_shares": {"O": 0.03, "Si": 0.0, "Hf": 0.0, "Sc": 0.0, "Ce": 0.97}, "threshold_shift_V": -0.587, "largest_force_left_eV_per_angstrom": 0.104, "dopants": {"Ce": {"effective_coordination_number": 5.02, "oxygen_bond_angstrom": 2.235, "share_of_its_oxygens_on_Si": 0.38, "share_of_its_oxygens_on_Hf": 0.71}, "Sc": {"effective_coordination_number": 5.32, "oxygen_bond_angstrom": 2.091, "share_of_its_oxygens_on_Si": 0.21, "share_of_its_oxygens_on_Hf": 0.79}}, "Si_O_Si_bridges": 40, "oxygens_on_one_Si": 16, "O_O_bonds": 0}, "structure_from_the_learned_potentials": {"cell_angstrom": [10.5, 10.5, 29.0], "elements": "O O Si Si Si Si O Si O O O Si O O O O O O O O Si Si Si Si O O O O O O O Si O O O O O O Si O Si O O O Si Si Si Si O O Si Si Si O O O Si O O O O O O Si Si Si O O O O O O Hf O O O Hf O Hf O O Hf Hf O Hf O O O O Hf O Hf Hf O O O O O O O O O O O O O O O O Hf O O Hf Hf O Hf O O O O Hf Hf Hf O Hf Hf Hf Hf O O O O O O Hf O O O O Hf Hf O O Hf O O O O O O Sc Sc Ce Ce O Ce O O Sc O O O Sc O O Ce", "tags": "0100001111100111010100100100001000100110110110111110111110110001001100001121112222212221222111221122212121111112122221121212122112112221121121211111111111111111111111", "positions_angstrom": [[1.488, 1.186, 6.945], [3.6, 1.382, 9.994], [5.208, 3.607, 6.289], [2.001, 6.512, 8.51], [0.108, 1.765, 7.64], [2.524, 10.424, 6.719], [0.417, 3.923, 11.622], [7.979, 0.46, 15.828], [9.455, 10.315, 16.08], [1.975, 5.922, 14.99], [1.358, 2.737, 15.007], [10.142, 4.735, 7.94], [2.964, 9.984, 8.238], [9.872, 8.221, 9.702], [4.866, 9.574, 10.142], [8.115, 1.162, 14.387], [0.076, 7.246, 5.146], [6.516, 6.42, 15.537], [6.92, 10.474, 6.158], [6.118, 9.281, 12.578], [5.449, 0.636, 6.492], [6.545, 5.991, 6.431], [4.46, 5.788, 11.658], [3.738, 6.014, 6.154], [5.057, 3.62, 7.906], [6.683, 3.804, 9.902], [7.717, 6.801, 5.675], [5.443, 2.107, 5.812], [2.614, 6.814, 5.322], [1.752, 9.341, 5.788], [1.939, 7.27, 9.935], [5.653, 4.68, 8.969], [9.348, 0.839, 7.13], [1.266, 7.563, 7.514], [7.228, 8.262, 10.491], [9.539, 5.99, 7.119], [3.376, 6.123, 7.739], [4.905, 7.32, 11.454], [9.909, 4.948, 10.932], [9.103, 8.836, 6.261], [5.766, 8.648, 11.162], [0.126, 1.569, 9.241], [10.342, 3.314, 7.159], [8.698, 2.375, 10.805], [7.59, 3.463, 11.173], [9.23, 7.217, 6.075], [3.672, 1.392, 11.622], [7.483, 6.38, 16.834], [4.6, 5.176, 10.12], [9.392, 4.643, 9.393], [9.783, 1.223, 10.594], [4.172, 0.146, 9.117], [1.237, 10.32, 12.463], [8.415, 4.835, 11.667], [10.42, 6.422, 11.385], [0.907, 8.878, 11.778], [0.568, 7.74, 10.707], [7.96, 9.428, 8.355], [3.262, 2.798, 12.357], [8.846, 10.399, 10.604], [6.523, 4.466, 5.863], [3.907, 4.44, 5.726], [3.986, 0.092, 5.972], [8.468, 9.043, 9.816], [1.427, 7.761, 5.897], [8.323, 10.082, 6.928], [3.009, 5.652, 12.362], [2.799, 0.155, 12.18], [5.176, 6.732, 5.964], [1.083, 5.178, 8.55], [6.45, 5.825, 8.082], [5.37, 0.556, 8.111], [7.991, 1.265, 19.231], [3.095, 2.898, 19.041], [7.436, 4.32, 22.032], [9.829, 8.094, 19.272], [7.331, 4.952, 19.386], [1.117, 2.049, 17.437], [7.437, 8.101, 23.411], [0.442, 6.854, 21.829], [3.937, 4.326, 22.041], [5.688, 5.436, 22.315], [3.935, 8.104, 23.417], [5.685, 8.253, 20.178], [5.687, 0.192, 22.324], [0.437, 4.325, 22.041], [9.187, 1.555, 23.804], [3.849, 6.528, 17.239], [2.186, 1.56, 23.811], [3.937, 2.856, 23.435], [5.687, 1.557, 23.801], [3.598, 5.178, 18.808], [2.998, 2.856, 16.594], [10.293, 4.845, 18.212], [2.187, 9.252, 23.848], [2.187, 4.004, 23.854], [4.034, 9.638, 18.184], [7.588, 4.748, 17.251], [9.183, 4.0, 23.853], [0.44, 9.579, 22.031], [3.929, 1.606, 21.848], [2.073, 4.494, 17.373], [2.185, 6.809, 23.794], [3.792, 8.593, 15.623], [7.435, 1.602, 21.846], [8.946, 10.454, 20.328], [1.114, 9.632, 17.062], [9.547, 2.429, 19.342], [9.778, 4.852, 14.661], [6.305, 3.065, 16.991], [7.108, 6.819, 18.352], [3.925, 6.855, 21.831], [0.888, 0.737, 15.779], [0.439, 8.102, 23.416], [5.689, 9.248, 23.843], [2.187, 0.198, 22.329], [7.437, 9.575, 22.025], [1.902, 4.983, 20.044], [5.815, 0.512, 20.119], [3.935, 9.579, 22.031], [3.826, 8.66, 20.084], [0.437, 2.855, 23.436], [4.652, 10.338, 16.166], [9.188, 6.805, 23.783], [0.802, 3.302, 18.951], [9.187, 5.436, 22.315], [2.186, 5.442, 22.32], [4.066, 1.168, 19.423], [2.671, 7.3, 19.294], [5.69, 4.002, 23.854], [0.368, 1.006, 11.756], [2.67, 10.45, 20.178], [5.685, 6.808, 23.782], [0.439, 1.607, 21.848], [7.437, 2.853, 23.432], [3.712, 3.869, 14.842], [5.433, 5.275, 20.002], [9.186, 9.245, 23.841], [6.976, 3.058, 12.608], [9.833, 8.683, 17.368], [9.188, 0.192, 22.324], [5.119, 1.325, 14.674], [7.435, 6.848, 21.827], [5.053, 3.036, 13.507], [0.934, 10.324, 14.019], [4.654, 4.139, 17.308], [0.834, 7.148, 17.399], [6.821, 3.026, 19.027], [6.463, 3.62, 15.052], [4.842, 1.568, 17.449], [0.402, 6.408, 19.496], [0.446, 5.485, 16.386], [7.867, 4.89, 14.045], [7.732, 8.503, 19.914], [8.063, 9.687, 18.148], [4.111, 6.25, 15.173], [2.896, 0.83, 15.954], [6.653, 9.994, 15.66], [6.513, 0.434, 13.454], [7.724, 1.54, 17.06], [5.415, 5.103, 12.837], [5.22, 1.382, 12.095], [2.602, 8.234, 17.31], [9.017, 5.594, 20.243], [8.916, 7.047, 16.427], [1.655, 4.194, 13.423]]}, "structure_after_r2SCAN": {"cell_angstrom": [10.5, 10.5, 29.0], "elements": "O O Si Si Si Si O Si O O O Si O O O O O O O O Si Si Si Si O O O O O O O Si O O O O O O Si O Si O O O Si Si Si Si O O Si Si Si O O O Si O O O O O O Si Si Si O O O O O O Hf O O O Hf O Hf O O Hf Hf O Hf O O O O Hf O Hf Hf O O O O O O O O O O O O O O O O Hf O O Hf Hf O Hf O O O O Hf Hf Hf O Hf Hf Hf Hf O O O O O O Hf O O O O Hf Hf O O Hf O O O O O O Sc Sc Ce Ce O Ce O O Sc O O O Sc O O Ce", "tags": "0100001111100111010100100100001000100110110110111110111110110001001100001121112222212221222111221122212121111112122221121212122112112221121121211111111111111111111111", "positions_angstrom": [[1.488, 1.186, 6.945], [3.544, 1.378, 9.959], [5.208, 3.607, 6.289], [2.001, 6.512, 8.51], [0.108, 1.765, 7.64], [2.524, 10.424, 6.719], [0.371, 3.912, 11.532], [7.858, 0.606, 15.72], [9.346, 10.496, 15.956], [1.846, 6.055, 14.823], [1.202, 2.877, 14.905], [10.142, 4.735, 7.94], [2.964, 9.984, 8.238], [9.874, 8.205, 9.692], [4.884, 9.601, 10.132], [8.02, 1.285, 14.267], [0.076, 7.246, 5.146], [6.369, 6.587, 15.392], [6.92, 10.474, 6.158], [6.153, 9.325, 12.534], [5.449, 0.636, 6.492], [6.545, 5.991, 6.431], [4.428, 5.863, 11.595], [3.738, 6.014, 6.154], [5.057, 3.62, 7.906], [6.683, 3.788, 9.867], [7.717, 6.801, 5.675], [5.443, 2.107, 5.812], [2.614, 6.814, 5.322], [1.752, 9.341, 5.788], [1.939, 7.269, 9.933], [5.653, 4.68, 8.969], [9.348, 0.839, 7.13], [1.266, 7.563, 7.514], [7.242, 8.244, 10.478], [9.539, 5.99, 7.119], [3.376, 6.123, 7.739], [4.887, 7.38, 11.399], [9.873, 4.966, 10.89], [9.103, 8.836, 6.261], [5.787, 8.679, 11.132], [0.102, 1.591, 9.242], [10.342, 3.314, 7.159], [8.661, 2.361, 10.826], [7.567, 3.467, 11.153], [9.23, 7.217, 6.075], [3.597, 1.435, 11.581], [7.34, 6.549, 16.696], [4.593, 5.193, 10.096], [9.355, 4.667, 9.362], [9.77, 1.23, 10.595], [4.172, 0.146, 9.117], [1.22, 10.325, 12.459], [8.38, 4.857, 11.616], [10.417, 6.418, 11.381], [0.909, 8.883, 11.763], [0.57, 7.74, 10.702], [7.96, 9.428, 8.355], [3.162, 2.85, 12.277], [8.852, 10.394, 10.59], [6.523, 4.466, 5.863], [3.907, 4.44, 5.726], [3.986, 0.092, 5.972], [8.478, 9.038, 9.807], [1.427, 7.761, 5.897], [8.323, 10.082, 6.928], [2.975, 5.731, 12.276], [2.783, 0.179, 12.193], [5.176, 6.732, 5.964], [1.083, 5.178, 8.55], [6.45, 5.825, 8.082], [5.37, 0.556, 8.111], [7.84, 1.449, 19.066], [2.979, 3.139, 18.918], [7.276, 4.534, 21.842], [9.684, 8.274, 19.098], [7.183, 5.135, 19.242], [1.046, 2.196, 17.345], [7.277, 8.315, 23.221], [0.281, 7.068, 21.639], [3.776, 4.539, 21.851], [5.527, 5.65, 22.125], [3.774, 8.318, 23.226], [5.51, 8.458, 19.99], [5.527, 0.406, 22.133], [0.276, 4.538, 21.851], [9.026, 1.769, 23.614], [3.722, 6.704, 17.1], [2.025, 1.774, 23.621], [3.776, 3.07, 23.245], [5.526, 1.771, 23.611], [3.452, 5.354, 18.676], [2.873, 3.015, 16.485], [10.162, 5.01, 18.042], [2.026, 9.466, 23.658], [2.026, 4.218, 23.664], [3.884, 9.796, 18.012], [7.452, 4.923, 17.098], [9.023, 4.214, 23.663], [0.279, 9.792, 21.841], [3.769, 1.82, 21.658], [1.949, 4.672, 17.202], [2.025, 7.023, 23.604], [3.679, 8.737, 15.48], [7.275, 1.816, 21.656], [8.797, 10.645, 20.138], [0.986, 9.815, 16.993], [9.391, 2.627, 19.16], [9.605, 4.995, 14.514], [6.152, 3.237, 16.87], [6.943, 6.997, 18.198], [3.764, 7.068, 21.64], [0.788, 0.881, 15.688], [0.278, 8.316, 23.226], [5.528, 9.462, 23.653], [2.026, 0.412, 22.139], [7.276, 9.789, 21.835], [1.742, 5.178, 19.88], [5.67, 0.717, 19.94], [3.775, 9.793, 21.841], [3.662, 8.854, 19.914], [0.276, 3.069, 23.246], [4.519, 10.48, 16.082], [9.028, 7.019, 23.593], [0.656, 3.482, 18.821], [9.026, 5.65, 22.125], [2.026, 5.656, 22.13], [3.912, 1.398, 19.316], [2.5, 7.491, 19.122], [5.529, 4.216, 23.664], [0.362, 1.012, 11.745], [2.507, 10.667, 19.993], [5.524, 7.022, 23.592], [0.278, 1.821, 21.658], [7.276, 3.067, 23.242], [3.583, 4.01, 14.706], [5.279, 5.468, 19.834], [9.025, 9.459, 23.651], [6.89, 3.142, 12.566], [9.694, 8.854, 17.215], [9.028, 0.406, 22.134], [5.052, 1.504, 14.614], [7.275, 7.062, 21.637], [4.955, 3.131, 13.423], [0.87, 10.315, 14.004], [4.52, 4.33, 17.152], [0.687, 7.316, 17.208], [6.67, 3.217, 18.876], [6.343, 3.82, 14.928], [4.678, 1.759, 17.328], [0.251, 6.602, 19.332], [0.301, 5.641, 16.24], [7.697, 5.099, 13.928], [7.573, 8.691, 19.746], [7.91, 9.867, 17.955], [3.966, 6.39, 15.066], [2.796, 0.992, 15.787], [6.535, 10.139, 15.524], [6.43, 0.519, 13.394], [7.572, 1.718, 16.904], [5.384, 5.213, 12.78], [5.151, 1.449, 12.037], [2.449, 8.396, 17.152], [8.875, 5.798, 20.054], [8.762, 7.213, 16.267], [1.575, 4.29, 13.321]]}, "run_times": ["melt and quench of 2 cells with the learned potential PET-MAD, 64 runs (166 atoms): 2,159 to 4,455 s each on 4 vCPUs (AMD EPYC, Intel Xeon).", "r²SCAN relaxation, 127 runs (166 atoms): 387 to 5,953 s each on 16 vCPUs (AMD EPYC, Intel Xeon).", "HSE06 single point, 4 runs (166 atoms): 468 to 1,099 s each on 16 vCPUs (AMD EPYC, Intel Xeon)."]}